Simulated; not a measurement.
{"material": "amorphous Si₂N₂O", "defect": "holes trapped by the film itself, singly and as a closed-shell pair", "method": "These results are calculated by density functional theory, in the hybrid HSE06 unless a key names another functional. The film is modelled by 6 periodic cells, with no surface, which were chosen from 32 for a low energy, a wide gap and few dangling bonds. First the learned potential PET-MAD-S 1.6 quenched 1 from the melt at about 60 K/ps, with springs to keep hot anions from pairing; learned NEP potentials quenched 5 from the melt at about 4 K/ps and a chosen density, with springs against gas molecules, and the learned PET-MAD-S 1.6 annealed those. r²SCAN then aged each by keeping whichever of over 100 local disturbances lowered it, and r²SCAN+rVV10 relaxed it to zero stress. Plain r²SCAN then relaxed its atoms once more. Each site is one cell, with the deepest trap that was found in it at each charge. A pair can lie elsewhere than a single carrier, or switch several bonds, so U needn't be one trap's. Our plane-wave PAW DFT code relaxed each charge at fixed volume and spin, first in r²SCAN (500 eV) from distorted starts and from the neighbouring charges' structures, and then in HSE06 (450 eV) from the best of those, at the k-point (¼, ¼, ¼), with Γ too for the band edges. Spin–orbit coupling and zero-point motion are left out. Charged cells have Kumagai and Oba's correction, and vertical levels that of Gake et al., both in our own code, with the film's dielectric constants from perturbation theory in r²SCAN, at Γ in one to three of its cells.", "known_error": "In our tests, mostly on vacancies, H and main-group guests in oxides and nitrides, a site's thermodynamic level in HSE06 moved by 0.05 eV in VASP at the same structures (root mean square), by 0.2 in a cell four times as large, and by 0.2 with 60% more starts, which moved a mean of six sites by 0.1. Most hardly moved, and a few by 1 eV or more. Those starts moved HSE06's vertical levels by 0.4 eV, and formation energies in both HSE06 and r²SCAN by 0.2, apart from two sites in Si₃N₄. Where we compared them, HSE06's gaps of such cells lay from about 1.5 eV under measured ones (SiO₂ and AlN) to about 1 over (Nb₂O₅), so whether a level near an edge is in a real film's gap isn't settled.", "check_against_measurements": "We found no measured level of an identified defect in an amorphous nitride. In HSE06, eleven vertical levels in amorphous oxides were 0.9 eV from measured absorption, photoemission and detrapping energies (root mean square), which misses our bar of 0.6, though an absorption also has the attraction that these leave out. The error in a change was 1.2 eV, against 2.1 for predicting none. HSE06's thermodynamic levels in two silicate glasses failed against redox potentials in melts: under 80% of pairs were in order, and changes were worse than predicting none. A melt compensates each charge and these cells don't, and the errors follow the defect's charge, by about 1 eV for each unit.", "definitions": "A level is the Fermi level at which two relaxed charges are equal in energy, whatever barrier lies between them. A vertical level keeps the atoms of its first charge, and has no attraction between electron and hole. Each method's edges are its own highest filled and lowest empty levels of the same cell with nothing added. They can be tail states, and they and the film's own traps can lie on the miscoordinated atoms that a fast quench leaves. U is the level at which a charge gains an electron less that at which it loses one. A carrier counts as spread if under about half of it lies in a sphere of 15 atoms' volume. So small a cell can't hold a shallow, hydrogen-like state. A state with no unpaired electron is spin-restricted. Each method has its own state of each charge, which is the lowest that it found, except that one with a spread carrier has to be 0.7 eV lower to count. Charges that weren't tried can be lower, as the film itself can trap further carriers. A bond is any contact within 0.45 Å of the covalent radii's sum that no third atom bridges at over 80°. An atom's spin or share is that in its Voronoi cell.", "charges_tried": ["+2", "+1", "0"], "site": "5 of 6", "the_host_cells_atoms_by_number_of_bonds_in_r2scan": {"N": {"2": 1, "3": 41, "4": 2}, "O": {"2": 22}, "Si": {"4": 43, "5": 1}}, "structure_before_relaxing_made_from_the_r2scan_host": {"lattice_angstrom": [[11.337, 0.254, -0.166], [0.25, 10.984, -0.148], [-0.163, -0.148, 10.613]], "positions_angstrom": {"N1": [8.77, 9.13, 2.86], "N2": [8.17, 6.69, 4.06], "N3": [2.21, 6.44, 2.21], "N4": [10.74, 3.15, 1.56], "N5": [10.92, 9.67, 0.27], "N6": [0.51, 2.91, 10.1], "N7": [9.17, 7.46, 9.51], "N8": [11.46, 5.09, 3.51], "N9": [9.17, 4.62, 10.14], "N10": [5.64, 9.97, 2.73], "N11": [2.77, 4.83, 10.33], "N12": [8.68, 7.69, 6.68], "N13": [3.48, 1.18, 2.65], "N14": [6.34, 8.63, 5.38], "N15": [10.79, 10.63, 2.88], "N16": [7.32, 0.22, 6.13], "N17": [9.13, 4.55, 5.44], "N18": [8.39, 0.29, 0.86], "N19": [7.36, 4.24, 8.06], "N20": [2.13, 9.41, 2.17], "N21": [6.39, 2.25, 1.66], "N22": [6.63, 4.73, 0.22], "N23": [3.69, 10.61, 0.24], "N24": [2.83, 3.4, 8.26], "N25": [6.66, 5.74, 5.85], "N26": [4.66, 9.15, 8.93], "N27": [-0.02, 8.02, 7.86], "N28": [7.24, 9.33, 8.19], "N29": [7.6, 2.59, 5.81], "N30": [10.2, 1.32, 5.37], "N31": [10.31, 1.21, 9.96], "N32": [4.44, 4.2, 2.03], "N33": [9.78, 2.94, 7.61], "N34": [3.45, 2.3, 0.21], "N35": [5.73, 0.41, 10.11], "N36": [-0.3, 5.66, 1.09], "N37": [4.19, 8.08, 0.94], "N38": [4.15, 10.43, 4.59], "N39": [1.0, 0.55, 1.45], "N40": [5.65, 1.64, 4.31], "N41": [7.08, 4.03, 3.27], "N42": [8.21, 1.09, 3.54], "N43": [3.41, 0.74, 8.56], "N44": [2.04, 3.66, 2.07], "O45": [8.64, 6.83, 1.38], "O46": [0.62, 1.98, 3.82], "O47": [2.84, 9.79, 6.75], "O48": [6.75, 6.8, 8.35], "O49": [4.02, 7.91, 3.65], "O50": [6.67, 9.06, 0.22], "O51": [5.06, 2.29, 6.97], "O52": [0.52, 1.46, 7.72], "O53": [2.27, 8.54, 9.3], "O54": [2.73, 1.44, 6.12], "O55": [5.36, 10.58, 6.89], "O56": [0.43, 7.13, 10.02], "O57": [11.25, 7.84, 2.88], "O58": [0.29, 3.57, 5.98], "O59": [11.05, 6.5, 5.73], "O60": [10.46, 8.98, 5.14], "O61": [1.41, 10.69, 4.75], "O62": [4.72, 5.31, 7.98], "O63": [9.66, 9.9, 8.8], "O64": [2.25, 6.2, 8.05], "O65": [7.69, 2.3, 9.94], "O66": [6.42, 7.59, 2.35], "Si67": [3.5, 2.73, 1.89], "Si68": [10.39, 7.86, 6.36], "Si69": [8.01, 7.57, 2.63], "Si70": [0.58, 3.35, 2.93], "Si71": [7.11, 1.43, 0.35], "Si72": [10.76, 5.04, 5.11], "Si73": [2.3, 3.22, 9.9], "Si74": [8.93, 10.81, 2.35], "Si75": [6.29, 5.47, 7.53], "Si76": [9.74, 10.73, 10.17], "Si77": [7.59, 3.95, 9.79], "Si78": [2.58, -0.01, 1.77], "Si79": [4.69, 0.44, 3.59], "Si80": [3.08, 7.94, 2.29], "Si81": [6.16, 4.05, 1.64], "Si82": [10.33, 8.99, 3.55], "Si83": [6.17, 1.63, 5.98], "Si84": [8.44, 3.68, 6.85], "Si85": [0.15, 1.75, 0.7], "Si86": [1.32, 7.36, 8.69], "Si87": [10.75, 4.36, 0.34], "Si88": [8.49, 1.17, 5.27], "Si89": [0.49, 6.15, 2.53], "Si90": [9.52, 6.41, 0.11], "Si91": [6.78, 9.85, 6.6], "Si92": [10.94, 2.48, 6.42], "Si93": [6.19, 9.74, 9.46], "Si94": [2.82, 10.85, 5.51], "Si95": [10.83, 2.22, 8.73], "Si96": [7.42, 7.27, 5.51], "Si97": [6.92, 2.29, 3.3], "Si98": [4.01, 0.77, 10.15], "Si99": [7.69, 5.04, 4.53], "Si100": [-0.05, 0.58, 4.32], "Si101": [3.54, 8.89, 10.19], "Si102": [3.5, 2.04, 7.45], "Si103": [8.02, 7.8, 8.29], "Si104": [5.09, 9.05, 4.19], "Si105": [0.59, 9.96, 1.65], "Si106": [10.56, 8.5, 9.36], "Si107": [3.0, 5.06, 1.48], "Si108": [4.04, 10.19, 7.76], "Si109": [3.27, 5.05, 8.63], "Si110": [5.71, 8.76, 1.49]}}, "gap_in_hse06_ev": 4.71, "gap_in_r2scan_ev": 3.81, "levels": [{"charges": "+2/+1", "above_valence_edge_in_hse06_ev": -1.09, "below_conduction_edge_in_hse06_ev": 5.8, "above_valence_edge_in_r2scan_ev": -1.74, "notes_on_hse06": ["Here it lies below the valence edge, so charge +2 is at best metastable."]}, {"charges": "+1/0", "above_valence_edge_in_hse06_ev": 0.36, "below_conduction_edge_in_hse06_ev": 4.35, "above_valence_edge_in_r2scan_ev": -0.2}, {"charges": "+2/0", "above_valence_edge_in_hse06_ev": -0.36, "below_conduction_edge_in_hse06_ev": 5.07, "above_valence_edge_in_r2scan_ev": -0.97, "notes_on_hse06": ["Here it lies below the valence edge, so charge +2 is at best metastable."]}], "vertical_levels": [{"from_charge": "+2", "to_charge": "+1", "above_valence_edge_in_hse06_ev": 3.53, "below_conduction_edge_in_hse06_ev": 1.18}, {"from_charge": "+1", "to_charge": "0", "above_valence_edge_in_hse06_ev": 1.43, "below_conduction_edge_in_hse06_ev": 3.28}], "u_by_charge_in_hse06_ev": {"+1": 1.45}, "states_in_hse06": [{"charge": "+2", "unpaired_electrons": 0, "carriers": "bound", "correction_included_in_hse06_ev": 1.06, "new_bonds_between_anions": ["N28–O63 at 1.45 Å"], "trapped_pairs": [{"what": "two holes, in a new bond", "mainly_on": [{"atom": "N28", "bonds": "O at 1.45, Si at 1.83, Si at 1.85, Si at 2.06 Å"}, {"atom": "O63", "bonds": "N at 1.45, Si at 1.69 Å"}]}], "other_minima": [{"uncorrected_energy_over_this_in_hse06_ev": 0.85, "unpaired_electrons": 0}], "unpaired_electrons_tried_in_either_method": [0], "starts": {"HSE06": 2, "r²SCAN": 11}, "largest_force_ev_per_angstrom": 0.029, "relaxed_positions_of_atoms_that_moved_over_0.15_angstrom": {"N5": [10.83, 9.69, 0.03], "N26": [4.81, 9.13, 8.95], "N28": [7.57, 9.48, 8.42], "O53": [2.4, 8.55, 9.21], "O55": [5.49, 10.54, 6.98], "O56": [0.67, 7.04, 10.06], "O63": [8.79, 10.23, 8.67], "Si76": [9.53, 10.76, 10.1], "Si93": [6.23, 9.81, 9.61], "Si106": [10.74, 8.23, 9.48]}}, {"charge": "+1", "unpaired_electrons": 1, "carriers": "bound", "lowest_of_the_charges_tried_at_fermi_levels": "below 0.36 eV", "correction_included_in_hse06_ev": 0.29, "atoms_with_most_spin": [{"atom": "N22", "spin": 0.84, "bonds": "Si at 1.74, Si at 1.75 Å"}], "other_minima": [{"uncorrected_energy_over_this_in_hse06_ev": 0.84, "unpaired_electrons": 1}], "unpaired_electrons_tried_in_either_method": [1], "starts": {"HSE06": 6, "r²SCAN": 7}, "largest_force_ev_per_angstrom": 0.012}, {"charge": "0", "unpaired_electrons": 0, "lowest_of_the_charges_tried_at_fermi_levels": "above 0.36 eV", "unpaired_electrons_tried_in_either_method": [0], "starts": {"HSE06": 1, "r²SCAN": 2}, "largest_force_ev_per_angstrom": 0.039}]}